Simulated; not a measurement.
{"formula": "Y6ScIn2", "space_group": "C2/m", "property": "magnetic moments under pressure", "method": {"name": "r²SCAN, from cells of slightly less and more volume with the shape and atoms relaxed, at 0 K", "program": "dft", "known_error": "In our tests of r²SCAN on three strongly magnetic metals, the net moment's fall with pressure was within 12% of the measured one in two of them, but three times too small in YFe₂, and in 29 crystals whose d ln m/d ln V was 1 or more, another meta-GGA found no magnetic order in half, and typically differed by a factor of two in the rest."}, "caution": "The crystal's structure or ground state is in some doubt; see the notes after the results.", "values": {"log_moment_slope_with_log_volume": 0.12, "hydrostatic_bulk_modulus_GPa": 50.1}, "structure": {"cell": {"a": 12.823, "b": 3.654, "c": 11.767, "beta": 106.21}, "sites": [["Y", "4i", 0.0259, 0, 0.3455], ["Y", "4i", 0.305, 0, 0.4009], ["Y", "4i", 0.3269, 0, 0.1197], ["Sc", "2a", 0, 0, 0], ["In", "4i", 0.3606, 0, 0.8175]], "relaxed_in": "r²SCAN", "starting_structure": "a calculated one from the Alexandria database"}, "ground_state": {"method": "r²SCAN", "program": "dft", "energy_above_hull_meV_per_atom": 62, "magnetic_order": "antiferromagnetic"}, "notes_on_the_results": {"notes": ["With 2% less and more volume (steps of 0.02 in ln V), and the shape and atoms relaxed, in the same magnetic order, the pressure changes by +1.04 and −0.97 GPa, which is a bulk modulus of 50.1 GPa. Each 1% of volume changes a by 0.37%, b by 0.30% and c by 0.33%, and the angles too.", "The integral of the spin density's size, which is 0.34 μB per atom, changes by −0.28% when squeezed and by +0.21% when stretched, so d ln m/d ln V is 0.12.", "The remaining notes are on the crystal's structure and ground state.", "DFT often gives a metal weak moments that the real one lacks, so this one's may not be real."]}, "run_times": {"this_property": ["r²SCAN relaxation in a fixed cell, 9 runs (18 atoms, 180 k-points, spin-polarised): from 58 s (3 steps) to 5.8 min (4 steps) on 16 vCPUs, summing to 24 min."]}}